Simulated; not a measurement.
{"formula": "Na4MgNi4O10", "space_group": "P1", "property": "magnetic ground state among collinear orders", "method": {"name": "r²SCAN+U (U = 2.4 eV on Ni)", "program": "dft", "known_error": "On oxides and halides with a U in our tests, it told rightly whether a magnet has a net moment or is an antiferromagnet in 158 of 184, missed measured ordered moments by 0.3 μB on average, and gave an order to 10 of 11 that really have none. Its competing phases and elements may have used any of our builds. Put on one zero, their energies agreed within 0.13 meV per atom in nine of ten, but about one magnetic run in fifty ended in another state."}, "notes": ["The moments are spins alone, and a site's is that within a sphere whose radius is about 0.4 of its atom's shortest bond.", "A label such as Ni1 counts that element's sites, in the structure's order.", "In our tests on oxides, the gap in r²SCAN with a U missed measured ones by 0.5 eV on average, and was about as often too wide as too narrow."], "caution": "Some of these results are doubtful; see the notes after them.", "values": {"magnetic_order": "ferromagnetic", "kind_of_order_is_decided_in_this_method": false, "net_moment_μB_per_formula_unit": 2.0, "magnetisation_T": 0.12, "site_moments_μB": {"Ni1": 0.98, "Ni2": 0.04, "Ni3": 0.97, "O2": -0.14, "O3": -0.07, "O8": 0.06, "O9": 0.04, "O10": 0.06}, "list_of_orders": [{"order": "spins opposed in none of the Ni1–Ni3 pairs at 2.87 Å, all at 2.91 Å, none at 5.57 Å and none at 5.81 Å", "energy_meV_per_magnetic_atom": -0.1}, {"order": "spins opposed in none of the Ni1–Ni3 pairs at 2.87 Å, all at 2.91 Å, all at 5.57 Å and none at 5.81 Å", "energy_meV_per_magnetic_atom": -0.1}, {"order": "parallel spins", "energy_meV_per_magnetic_atom": 0}, {"order": "spins opposed in none of the Ni1–Ni3 pairs at 2.87 Å, none at 2.91 Å, all at 5.57 Å and none at 5.81 Å", "energy_meV_per_magnetic_atom": 0.2}, {"order": "spins opposed in all of the Ni1–Ni3 pairs at 2.87 Å, all at 2.91 Å, all at 5.57 Å and none at 5.81 Å", "energy_meV_per_magnetic_atom": 1.6}]}, "structure": {"cell": {"a": 4.966, "b": 6.27, "c": 6.96, "alpha": 109.45, "beta": 96.54, "gamma": 104.39}, "sites": [["Na", "1a", 0, 0, 0], ["Na", "1a", 0.1949, 0.4328, 0.4415], ["Na", "1a", 0.5845, 0.1939, 0.2041], ["Na", "1a", 0.787, 0.6286, 0.6313], ["Mg", "1a", 0.3952, 0.3136, 0.8164], ["Ni", "1a", 0.1921, 0.9149, 0.4149], ["Ni", "1a", 0.5918, 0.7105, 0.2171], ["Ni", "1a", 0.7924, 0.1202, 0.6158], ["Ni", "1a", 0.9904, 0.5115, 0.0224], ["O", "1a", 0.0697, 0.4416, 0.7559], ["O", "1a", 0.0843, 0.9928, 0.6731], ["O", "1a", 0.2833, 0.8192, 0.148], ["O", "1a", 0.2966, 0.4114, 0.1118], ["O", "1a", 0.505, 0.8003, 0.4835], ["O", "1a", 0.5048, 0.239, 0.5341], ["O", "1a", 0.7024, 0.6353, 0.9592], ["O", "1a", 0.7303, 0.2123, 0.9125], ["O", "1a", 0.8771, 0.0101, 0.32], ["O", "1a", 0.8776, 0.5833, 0.2837]], "relaxed_in": "r²SCAN+U (U = 2.4 eV on Ni)", "starting_structure": "a calculated one from the Materials Project"}, "ground_state": {"method": "r²SCAN+U", "program": "dft", "energy_above_hull_meV_per_atom": 11}, "notes_on_the_results": {"notes": ["By their coarse meshes of k-points, the list's energies can be several meV off.", "Learned potentials relaxed some other structures of this formula and put them higher, and DFT didn't calculate them, so one may still be lower.", "The magnetic order is undecided, since the lowest states are too close to rank with confidence. One of them has opposed spins and no net moment, and the values are for another.", "No state is clearly lower than this one, of those found from 17 collinear starts. The list's distances and energies, per magnetic atom, are from rougher runs with fewer k-points, on the structure relaxed from parallel spins. With the full k-points, and relaxed only where that promised a gain, the best other state lies 0.1 meV per magnetic atom lower. That is so slight that parallel spins are shown by convention. The gap depends on the order: in r²SCAN+U and on the same k-points, another state, with opposed spins and no net moment, has a gap that is 0.13 eV wider. In the rougher runs, an opposed order at +1.3 meV per magnetic atom has a gap in r²SCAN+U that is 0.21 eV wider than parallel spins'. The list leaves out further states, from +1.3 up. The atoms that count as magnetic here are half of the Ni.", "The electrons with a U may settle in several states, and this is the lowest that a search found in this cell."]}}